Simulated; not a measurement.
{"formula": "TiVAl6", "space_group": "P4/mmm", "property": "relaxed structure and formation energy", "method": {"name": "r²SCAN", "program": "dft", "known_error": "On alloys and other crystals with few anions or none in our tests, it missed measured formation enthalpies by 0.05 eV per atom and volumes by 1.5% on average. Its competing phases and elements may have used any of our builds. Put on one zero, their energies agreed within 0.13 meV per atom in nine of ten, but about one magnetic run in fifty ended in another state."}, "notes": ["A learned potential took the relaxation's first steps, and DFT finished it. No distortion of lower symmetry was looked for, except any that an order of spins or orbitals brings, so the crystal may be unstable against one.", "The hull is built from a list of measured and predicted phases of these elements, in the same method. Most of those were relaxed by a learned potential and then loosely by DFT, which in a few left the potential's cell as it was.", "In our tests the cohesive energies of 22 transition metals missed by 0.4 eV per atom on average, and a compound carries its elements' errors in proportion.", "The states at the Fermi level are averaged over about 0.1 eV.", "A label such as Al1 counts that element's sites, in the structure's order.", "The formation energy is relative to ω-Ti (lower in r²SCAN than its usual form), bcc V and fcc Al.", "Our list of phases has no other structure of this formula, so none was compared."], "values": {"formation_energy_eV_per_atom": -0.38, "energy_above_hull_meV_per_atom": 8, "cohesive_energy_eV_per_atom": 4.24, "band_gap_eV": 0.0, "states_at_fermi_level_per_eV_per_atom": 0.32, "unenhanced_sommerfeld_coefficient_mJ_per_K2_per_mol_of_atoms": 0.75, "density_g_per_cm3": 3.6, "volume_Å3_per_atom": 15.04, "magnetic_order": "none", "dimensions_of_bonding": 3, "is_polar": false, "nearest_neighbours_Å": {"Al–Al": 2.67, "Ti–Al": 2.67, "V–Al": 2.67}, "neighbours": {"Ti": "12 Al (4 at 2.67 and 8 at 2.86 Å) [cuboctahedron]", "V": "12 Al (4 at 2.67 and 8 at 2.80 Å) [cuboctahedron]", "Al1": "4 V at 2.67 Å and 8 Al at 2.80 Å [cuboctahedron]", "Al2": "4 Ti at 2.67 Å and 8 Al at 2.86 Å [cuboctahedron]", "Al3": "8 Al (4 at 2.67, 2 at 2.80 and 2 at 2.86 Å), 2 V at 2.80 Å and 2 Ti at 2.86 Å [cuboctahedron]"}, "shortest_distances_of_other_pairs_Å": {"Ti–Ti": 3.78, "V–V": 3.78}, "lowest_mixture_of_other_formulas": [{"formula": "TiAl3", "space_group": "I4/mmm", "share_of_atoms": 0.5, "formation_energy_eV_per_atom": -0.44}, {"formula": "VAl3", "space_group": "I4/mmm", "share_of_atoms": 0.5, "formation_energy_eV_per_atom": -0.336, "structure_is_from": "the Materials Project"}], "energy_above_that_mixture_meV_per_atom": 8}, "structure": {"cell": {"a": 3.781, "c": 8.417}, "sites": [["Ti", "1a", 0, 0, 0], ["V", "1d", 0.5, 0.5, 0.5], ["Al", "1b", 0, 0, 0.5], ["Al", "1c", 0.5, 0.5, 0], ["Al", "4i", 0, 0.5, 0.255]], "relaxed_in": "r²SCAN", "before_relaxation": {"source": "a guess, made by putting other elements into another crystal's structure, and relaxing or resizing it with learned potentials", "space_group": "P4/mmm", "cell": {"a": 3.782, "c": 8.41}, "sites": [["Ti", "1a", 0, 0, 0], ["V", "1d", 0.5, 0.5, 0.5], ["Al", "1b", 0, 0, 0.5], ["Al", "1c", 0.5, 0.5, 0], ["Al", "4i", 0, 0.5, 0.2536]]}}, "notes_on_the_results": {"notes": ["The relaxed crystal is itself among the listed phases, one built by analogy with a form of TiTaAl₆.", "No lower state came from starting with parallel or opposed spins. The first, coarse run had moments, which died in the relaxation."]}, "run_times": {"relaxation_and_ground_state": ["The learned potential PET-OMat, first guess at the structure, which DFT may not use (8 atoms): 11 s on 4 vCPUs (AMD EPYC).", "r²SCAN single point, 10 runs: from 5 s (8 atoms, 300 k-points, light settings) to 32 s (16 atoms, 150 k-points, spin-polarised, light settings) on 4 vCPUs (AMD EPYC), summing to 2.1 min.", "r²SCAN single point (16 atoms, 150 k-points, spin-polarised, light settings): 16 s on 16 vCPUs (AMD EPYC).", "r²SCAN relaxation, 2 runs (8 atoms, 294 k-points, spin-polarised, 5 steps): 9 to 10 s each on 16 vCPUs (AMD EPYC).", "r²SCAN single point with band energies (8 atoms, 384 k-points, bands at 186 k-points): 11 s on 4 vCPUs (AMD EPYC).", "Together these used 19 vCPU-minutes."]}}